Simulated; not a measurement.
{"formula": "Ba2Sb2O7", "space_group": "Imma", "property": "effective masses", "method": {"name": "r²SCAN without spin–orbit coupling or phonons, as the bare bands' conductivity masses, averaged over each edge's carriers at 300 K", "program": "The DFT code and BoltzTraP2 26.3.1", "known_error": "In our tests against HSE06 with spin–orbit coupling, r²SCAN's mean masses were 8% off for the electrons of 12 semiconductors and 13% off for the holes of nine, which were mostly too light."}, "notes": ["A carrier's mass is the harmonic mean over directions.", "The distance to the next band is the least at one k-point, among the states within 0.1 eV of the edge.", "Coordinates of k are in the reciprocal axes of the conventional cell.", "The remaining notes are on the crystal's structure and ground state.", "The gap in r²SCAN is typically 20 to 30% too narrow, by our tests."], "structure": {"cell": {"a": 7.689, "b": 10.618, "c": 7.989}, "sites": [["Ba", "4a", 0, 0, 0], ["Ba", "4c", 0.25, 0.25, 0.25], ["Sb", "4b", 0, 0, 0.5], ["Sb", "4d", 0.25, 0.25, 0.75], ["O", "4e", 0, 0.25, 0.8453], ["O", "8h", 0, 0.0881, 0.2927], ["O", "16j", 0.1964, 0.1197, 0.5763]], "relaxed_in": "r²SCAN", "starting_structure": "a calculated one from the Materials Project"}, "values": {"electron_mass_mₑ": 0.35, "electron_masses_by_direction_mₑ": {"along b": 0.33, "along a": 0.36, "along c": 0.37}, "electron_density_of_states_mass_mₑ": 0.35, "effective_density_of_conduction_states_at_300_K_per_cm3": 5.1e+18, "conduction_bottom_at": "Γ", "distance_to_the_next_conduction_band_eV": 2.68, "hole_mass_mₑ": 1.9, "hole_masses_by_direction_mₑ": {"along c": 1.2, "along b": 1.9, "along a": 4.8}, "hole_density_of_states_mass_mₑ": 3.2, "effective_density_of_valence_states_at_300_K_per_cm3": 1.4e+20, "valence_top_at": "zone-boundary point k = (0.5, 0, 0.5)", "distance_to_the_next_valence_band_eV": 0.15}, "ground_state": {"method": "r²SCAN", "program": "dft", "energy_above_hull_meV_per_atom": 19, "magnetic_order": "none"}, "run_times": {"this_property": ["r²SCAN single point with band energies, 6 runs (22 atoms, 3×3×3 k-mesh): from 8 s (bands at 38 k-points) to 28 s (bands at 320 k-points) on 16 vCPUs (AMD EPYC), summing to 1.9 min.", "BoltzTraP2, band interpolation and Boltzmann transport (22 atoms, 4 bands, 524 irreducible k-points): 22 s on 4 vCPUs (AMD EPYC).", "Together these used 32 vCPU-minutes."]}}